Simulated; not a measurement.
{"subject": "Diffusion of one W adatom on Pt(111) under 3% of biaxial tension", "series": ["Adatoms on Pt(111) under 3% of biaxial tension, in which the adatom changes", "W adatoms on Pt(111), under strain, in which the biaxial strain changes"], "substrate": "The cell has Pt₆₄ and one adatom, in 11.42 × 11.42 Å at 60°, and is 22.3 Å high. It was cut from the fcc crystal (a = 3.918 Å in PBEsol), with close-packed rows along x, and its lowest 32 atoms are held. The clean slab was relaxed in each semilocal method, also from one random shake, which found nothing lower by over 0.02 eV. No other reconstruction was tried, whatever the real face does.", "method": {"PBEsol": "Plane-wave PAW in the DFT code, with a cutoff of 420 eV (the middle of a smooth one), 3 × 3 k-points centred on Γ, Gaussian smearing of 0.15 eV extrapolated to zero, and a dipole correction. Spin is collinear, with a free moment. Each site and saddle is converged to 0.03 eV/Å on DFT's own forces, and each saddle's DFT curvature along its path is negative or nearly zero, unless a doubt says otherwise. Forces had an SCF tolerance of 1e-6 eV an atom, which is looser than the default. Each energy had the default, and the program's search for lower electronic states. In a magnetic slab that search keeps the order of the slab's moments.", "r²SCAN+rVV10": "Converged in the same way at its own lattice constant (+0.2%), with a cutoff of 570 eV. PBEsol's points didn't give its barriers, so it had a search of its own, from those paths.", "RPBE": "Converged in the same way at its own lattice constant (+1.9%), with a cutoff of 420 eV. PBEsol's points didn't give its barriers, so it had a search of its own, from those paths.", "search": "The learned potential PET-MAD-S v1.6.0 and then PET-OMAD-S v1.0.0, corrected to this case's 20 PBEsol points, proposed the structures. From 6 unlike places it found 2 sites and traced 2 paths between sites, and 4 exchanges with one surface atom, of which DFT followed the lowest if it came within about 0.6 eV of the hops. Every energy here is DFT's, but which sites a saddle joins, and the stability of each point in other directions, rest on that corrected potential.", "left_out": "The energies have no zero-point or thermal part, and no spin–orbit coupling. The cell is neutral, and the surface has no defects but those named."}, "known_errors": ["No measurement on a strained, capped, alloyed or partly covered metal was compared. Against 87 measured barriers on flat faces, mostly of metals, r²SCAN+rVV10's median error is 26% (0.08 eV), more often too high than too low, which misses our mark of 20%. Between cases that share an adatom or a substrate and differ by over 0.1 eV, it has the right order in 169 of 186 pairs, with a mean error of 47% of the mean difference. The measurements have errors too, and those of different laboratories sometimes differ severalfold. On the 67 that all three have, the median errors are 25% in r²SCAN+rVV10, 26% in PBEsol and 19% in RPBE.", "Against 26 measured adsorption energies of metal atoms, nearly all on metals, r²SCAN+rVV10's median error is 26% (0.53 eV; always guessing the measured median gives 15%), and it binds too strongly in 21. That misses our mark of 10%.", "A harder search from other starts, begun on another potential, was made for 24 random cases of this sort. It changed none of 31 barriers by over 0.03 eV, and 2 more had a value in only one of the searches. Rearranged structures are only met by chance, and it met one over 0.1 eV below the usual search's lowest in 1 of those cases. In one its lowest site was 1.6 eV (20%) higher.", "In 15 random cases on flat metals, two more layers with a finer k-mesh and more vacuum changed barriers by a mean of 0.01 eV (2% of their mean size) and at most 0.03 eV, and adsorption energies by a mean of 0.04 eV (1% or less of their mean size) and at most 0.14 eV. In 1 case the larger cell gave no barrier. In one more the two cells' lowest sites were unlike structures, 2.8 eV apart.", "In 11 random cases on flat metals, a wider cell changed barriers by a mean of 0.01 eV (3% of their mean size) and at most 0.07 eV, and adsorption energies by a mean of 0.04 eV (1% of their mean size) and at most 0.11 eV. In one more the two cells' lowest sites were unlike structures, 1.1 eV apart."], "meanings": "An adsorption energy is from the clean slab and the free atom, and is negative where the atom binds. A barrier for hopping is the highest saddle on the lowest route that was found from the adatom's lowest site to a copy of it, less that site's energy. A structure counts as rearranged, and not as a site, if an atom of the slab has left its place, or if the adatom lies over 2 Å below where it would touch the slab from above (by covalent radii).", "doubts": ["Some of these results are doubtful; see the notes after them."], "energies_eV": {"barrier for hopping, in the easiest direction": {"PBEsol": 0.629, "r²SCAN+rVV10": 0.611, "RPBE": 0.534}, "adsorption energy": {"PBEsol": -7.793, "r²SCAN+rVV10": -6.978, "RPBE": -6.508}, "energy after an exchange, from the adatom's lowest site": {"PBEsol": -1.746}}, "not_found": ["r²SCAN+rVV10 has no barrier for exchange with a surface atom, as it didn't converge on a saddle at the top of the path.", "The barrier for exchange with a surface atom isn't given in PBEsol and RPBE. Its saddle lies 0.12 and 0.12 eV above the lowest site, but it begins at another site, and in PBEsol the lowest way to there that was traced takes about 0.63 eV."], "agreement_between_methods": ["The barrier for hopping spans 0.095 eV among these 3 methods, or 16% of their mean size.", "The adsorption energy spans 1.285 eV among these 3 methods, or 18% of their mean size.", "They agree on the sign of each energy that more than one of them gives."], "rates_per_second": {"about": "At 25, 100, 250 and 400 °C, for crossing one copy of that saddle from the site that its barrier counts from, by transition-state theory with no tunnelling or recrossing. Every method takes PBEsol's prefactors, which treat the adatom alone, on a held slab, as a quantum harmonic oscillator. The prefactors haven't been checked against measurements, and an error of 0.1 eV in a barrier changes a rate 49-fold at 25 °C and 5.6-fold at 400 °C.", "hopping, in the easiest direction": {"prefactor": "4.3e12, 4.3e12, 4.2e12, 4.2e12 (from vibrations of 4.7, 4.7 and 5.1 THz at the site, and 5.2 and 5.2 THz across the saddle)", "PBEsol": "1.0e2, 1.4e4, 3.7e6, 8.3e7", "r²SCAN+rVV10": "2.0e2, 2.4e4, 5.5e6, 1.1e8", "RPBE": "4.0e3, 2.6e5, 3.0e7, 4.3e8", "fastest_over_slowest": "40, 19, 8.2, 5.1"}}, "routes_in_PBEsol": {"barrier for hopping, in the easiest direction": "Routes of this height span the whole plane. On the corrected potential one of them has 2 moves, of 1.7 and 1.7 Å, and advances by (2.9, 0.0) Å."}, "sites_and_saddles_in_PBEsol": {"lowest site": {"place": "an fcc hollow (above no atom of the second layer)", "nearest_neighbours_A": "3 Pt at 2.32", "height_over_the_clean_slab's_outermost_atom_A": 1.41, "most_displaced_atom_of_the_slab": "Pt, by 0.33 Å", "adatom's_Bader_charge_e": 1.06, "adatom's_Hirshfeld_moment_muB": 0.0, "change_in_the_work_function_eV": -0.69, "atoms_around_the_adatom_A": "W 0.00 0.00 0.00; Pt 0.00 1.94 -1.27; Pt 1.68 -0.97 -1.27; Pt -1.68 -0.97 -1.27; Pt 2.88 1.66 -1.38; Pt 0.00 -3.32 -1.38; Pt -2.88 1.66 -1.38; Pt -1.39 0.80 -3.49; Pt 1.39 0.80 -3.49; Pt 0.00 -1.61 -3.49"}, "saddle of the hop": {"energy_over_the_lowest_site_eV": 0.629, "place": "a bridge", "nearest_neighbours_A": "2 Pt at 2.30, 1 Pt at 2.58, 1 Pt at 2.61", "height_over_the_clean_slab's_outermost_atom_A": 1.44, "most_displaced_atom_of_the_slab": "Pt, by 0.42 Å", "adatom's_Bader_charge_e": 1.05, "adatom's_Hirshfeld_moment_muB": 0.0, "change_in_the_work_function_eV": -0.7, "adatom's_rough_share_of_the_motion_along_the_path": 0.63, "atoms_around_the_adatom_A": "W 0.00 0.00 0.00; Pt 0.92 -1.58 -1.39; Pt -0.90 1.59 -1.39; Pt -1.98 -1.14 -1.19; Pt 1.99 1.15 -1.22; Pt 0.73 0.42 -3.53; Pt -3.62 1.30 -1.43; Pt -0.68 -3.79 -1.43; Pt 3.70 -1.23 -1.44; Pt 0.78 3.82 -1.44; Pt -0.65 -2.01 -3.59; Pt -2.07 0.44 -3.59"}, "saddle of the exchange, whose barrier isn't given": {"energy_over_the_lowest_site_eV": 0.124, "nearest_neighbours_A": "3 Pt at 2.31, 1 Pt at 2.57", "height_over_the_clean_slab's_outermost_atom_A": 0.62, "most_displaced_atom_of_the_slab": "Pt, by 0.63 Å", "adatom's_Bader_charge_e": 1.24, "adatom's_Hirshfeld_moment_muB": 0.0, "change_in_the_work_function_eV": -0.27, "adatom's_rough_share_of_the_motion_along_the_path": 0.51, "atoms_around_the_adatom_A": "W 0.00 0.00 0.00; Pt -1.96 1.13 -0.48; Pt 0.00 -2.26 -0.48; Pt 1.96 1.13 -0.48; Pt 0.00 0.00 -2.57; Pt 2.82 -1.63 -0.58; Pt -2.82 -1.63 -0.58; Pt 0.00 3.26 -0.58; Pt 1.42 -2.45 -2.80; Pt -1.42 -2.45 -2.80; Pt 2.84 0.00 -2.80; Pt -2.84 0.00 -2.80; Pt 1.41 2.46 -2.80; Pt -1.42 2.46 -2.80"}, "end of the exchange": {"energy_over_the_lowest_site_eV": -1.746, "nearest_neighbours_A": "1 Pt at 2.37, 1 Pt at 2.58, 2 Pt at 2.60, 2 Pt at 2.66, 2 Pt at 2.78", "height_over_the_clean_slab's_outermost_atom_A": -0.04, "most_displaced_atom_of_the_slab": "Pt, by 2.19 Å, with its neighbours 1 W at 2.37, 2 Pt at 2.58 Å", "place": "in the place of the atom that it pushed out", "adatom's_Bader_charge_e": 1.42, "adatom's_Hirshfeld_moment_muB": 0.0, "change_in_the_work_function_eV": -0.33, "atoms_around_the_adatom_A": "W 0.00 0.00 0.00; Pt 0.00 -1.64 1.71; Pt 0.00 1.42 -2.15; Pt 1.40 2.19 0.08; Pt -1.40 2.19 0.08; Pt 1.36 -1.05 -2.02; Pt -1.36 -1.05 -2.02; Pt 2.77 -0.22 0.10; Pt -2.77 -0.22 0.10; Pt 1.62 -2.83 0.10; Pt -1.62 -2.83 0.10; Pt 2.85 1.41 -2.13; Pt -2.85 1.41 -2.13; Pt 0.00 -3.51 -2.07"}, "other site 1": {"energy_over_the_lowest_site_eV": 0.123, "place": "an hcp hollow (above an atom of the second layer)", "nearest_neighbours_A": "3 Pt at 2.32", "height_over_the_clean_slab's_outermost_atom_A": 1.26, "most_displaced_atom_of_the_slab": "Pt, by 0.38 Å", "adatom's_Bader_charge_e": 1.09, "adatom's_Hirshfeld_moment_muB": 0.0, "change_in_the_work_function_eV": -0.63, "atoms_around_the_adatom_A": "W 0.00 0.00 0.00; Pt -1.74 1.01 -1.16; Pt 1.74 1.01 -1.16; Pt 0.00 -2.01 -1.16; Pt 0.00 0.00 -3.26; Pt 0.00 3.30 -1.24; Pt 2.86 -1.65 -1.24; Pt -2.86 -1.65 -1.24"}}, "in_the_other_searches": {"r²SCAN+rVV10": {"lowest site": {"place": "an fcc hollow (above no atom of the second layer)", "nearest_neighbours_A": "3 Pt at 2.32", "size_of_the_adatom's_moment_muB": 0.6}, "saddle of the easiest hop": {"place": "a bridge", "nearest_neighbours_A": "2 Pt at 2.31, 1 Pt at 2.55, 1 Pt at 2.61", "size_of_the_adatom's_moment_muB": 0.72}}, "RPBE": {"lowest site": {"place": "an fcc hollow (above no atom of the second layer)", "nearest_neighbours_A": "3 Pt at 2.35", "size_of_the_adatom's_moment_muB": 0.0}, "saddle of the easiest hop": {"place": "a bridge", "nearest_neighbours_A": "2 Pt at 2.33, 1 Pt at 2.57, 1 Pt at 2.60", "size_of_the_adatom's_moment_muB": 0.0}}}, "clean_surface": {"work_function_eV": {"PBEsol": 5.74, "r²SCAN+rVV10": 5.69, "RPBE": 5.46}, "top_layer's_d_band_centre_from_the_Fermi_level_eV": {"PBEsol": {"Pt": -2.2}}, "largest_Hirshfeld_moment_of_an_atom_muB": {"PBEsol": 0.0, "r²SCAN+rVV10": 0.39, "RPBE": 0.0}}, "free_atom": {"moment_muB": {"PBEsol": 6.0, "r²SCAN+rVV10": 6.0, "RPBE": 6.0}, "note": "Each is that method's lowest state, while the real atom has 4 unpaired electrons (by ASE's table)."}, "notes_on_the_results": {"doubts": ["The search met a structure in which the atom has gone beneath the surface, or displaced or reacted with its atoms, and which is 1.85 eV lower in RPBE. So any barriers are those of a metastable adatom, and the barrier to that structure, which wasn't calculated, may be lower.", "For the clean slab, the program warned in RPBE that it couldn't rule out a lower magnetic state.", "The clean slab is magnetic in r²SCAN+rVV10 (up to 0.39 μB on an atom), but not in PBEsol and RPBE. That magnetism may be an error of the functional, which its values then carry."]}, "run_times": ["r²SCAN+rVV10 relaxation of a bulk metal in the DFT code (1 atoms): 10 s on 8 vCPUs (AMD EPYC).", "r²SCAN+rVV10 relaxation of a clean slab (64 atoms): 1,389 s on 16 vCPUs (AMD EPYC).", "PBEsol relaxation of a bulk metal in the DFT code (1 atoms): 7 s on 8 vCPUs (AMD EPYC).", "PBEsol relaxation of a clean slab, 2 runs (64 atoms): 61 to 450 s each on 16 vCPUs (AMD EPYC 9755).", "search for sites and paths on the learned potential PET-MAD-S v1.6.0 (65 atoms): 254 s on 8 vCPUs (AMD EPYC).", "PBEsol single points that steer the search in the DFT code, 5 runs (65 atoms): 12 to 14 s each on one H100.", "search for sites and paths on the learned potential PET-OMAD-S v1.0.0, corrected to the DFT points so far, 8 runs (65 atoms): 134 to 262 s each on 8 vCPUs (AMD EPYC, Intel Xeon).", "PBEsol points that settle a minimum, and its search for lower states, in the DFT code, 3 runs (65 atoms): 30 to 43 s each on one H100.", "PBEsol points that settle a saddle, and its search for lower states, in the DFT code, 2 runs (65 atoms): 35 to 42 s each on one H100.", "PBEsol single point of a clean slab, with the search for lower states, in the DFT code (64 atoms): 286 s on 16 vCPUs (AMD EPYC).", "PBEsol states of a free atom in the DFT code (1 atoms): 13 s on 8 vCPUs (AMD EPYC).", "PBEsol single points for the adatom's vibrations in the DFT code, 2 runs (65 atoms): 18 to 30 s each on one H100.", "r²SCAN+rVV10 single point of a clean slab, with the search for lower states, in the DFT code (64 atoms): 1,028 s on 16 vCPUs (AMD EPYC 9755).", "r²SCAN+rVV10 states of a free atom in the DFT code (1 atoms): 43 s on 8 vCPUs (AMD EPYC).", "r²SCAN+rVV10 points that settle a minimum, and its search for lower states, in the DFT code, 4 runs (65 atoms): 50 to 55 s each on one H100.", "r²SCAN+rVV10 points that settle a saddle, and its search for lower states, in the DFT code, 4 runs (65 atoms): 67 to 296 s each on one H100.", "r²SCAN+rVV10 single points that steer the search in the DFT code (65 atoms): 36 s on one H100.", "RPBE relaxation of a bulk metal in the DFT code (1 atoms): 8 s on 8 vCPUs (AMD EPYC).", "RPBE relaxation of a clean slab, 2 runs (64 atoms): 93 to 1,305 s each on 16 vCPUs (AMD EPYC 9755, Intel Xeon).", "RPBE single point of a clean slab, with the search for lower states, in the DFT code (64 atoms): 1,497 s on 16 vCPUs (Intel Xeon 6975P-C).", "RPBE states of a free atom in the DFT code (1 atoms): 13 s on 8 vCPUs (AMD EPYC).", "RPBE points that settle a minimum, and its search for lower states, in the DFT code, 3 runs (65 atoms): 28 to 105 s each on one H100.", "RPBE points that settle a saddle, and its search for lower states, in the DFT code, 3 runs (65 atoms): 33 to 60 s each on one H100.", "search for sites and paths on the learned potential PET-OMat-S v1.0.0, corrected to the DFT points so far, 4 runs (65 atoms): 151 to 211 s each on 8 vCPUs (AMD EPYC, Intel Xeon).", "RPBE single points that steer the search in the DFT code (65 atoms): 13 s on one H100."]}